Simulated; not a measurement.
{"subject": "Diffusion of one Ta adatom at a close-packed step of fcc Co(100)", "series": ["Adatoms at a close-packed step of fcc Co(100), in which the adatom changes", "Ta adatoms at a close-packed step of metals' fcc (100) faces, in which the substrate's metal changes"], "substrate": "The cell has Co₈₀ and one adatom, in 10.06 × 11.52 Å at 84°, and is 23.1 Å high. It was cut from the fcc crystal (a = 3.557 Å in RPBE), with close-packed rows along x, and its lowest 40 atoms are held. The slab is the vicinal (9 1 1) face, whose straight steps have no kinks and lie only four or five rows apart. In RPBE the slab's moments of over 0.3 μB are all parallel. The clean slab was relaxed in each semilocal method, also from one random shake, which found nothing lower by over 0.02 eV. No other reconstruction was tried, whatever the real face does.", "method": {"RPBE": "Plane-wave PAW in the DFT code, with a cutoff of 420 eV (the middle of a smooth one), 3 × 3 k-points centred on Γ, Gaussian smearing of 0.15 eV extrapolated to zero, and a dipole correction. Spin is collinear, with a free moment. Each site and saddle is converged to 0.03 eV/Å on DFT's own forces, and each saddle's DFT curvature along its path is negative or nearly zero, unless a doubt says otherwise. Forces had an SCF tolerance of 1e-6 eV an atom, which is looser than the default. Each energy had the default, and the program's search for lower electronic states. In a magnetic slab that search keeps the order of the slab's moments.", "r²SCAN+rVV10": "Converged in the same way at its own lattice constant (-1.5%), with a cutoff of 510 eV. Its points began at RPBE's, and it had no search of its own for other sites or paths.", "search": "The learned potential PET-OMat-S v1.0.0, corrected to this case's 44 RPBE points, proposed the structures. From 18 unlike places it found 4 sites and traced 6 paths between sites, and 1 exchange with one surface atom, of which DFT followed the lowest if it came within about 0.6 eV of the hops. Every energy here is DFT's, but which sites a saddle joins, and the stability of each point in other directions, rest on that corrected potential.", "left_out": "The energies have no zero-point or thermal part, and no spin–orbit coupling. The cell is neutral, and the surface has no defects but those named."}, "known_errors": ["Against 5 measured barriers along steps, r²SCAN+rVV10's median error is 35% (0.27 eV), and against 10 measured Ehrlich–Schwoebel barriers it is 0.15 eV (120% of their mean size), with 0.68 eV the worst. PBEsol's are 39% and 136%, and RPBE's 30% and 98%. Always guessing the median measured value would err by 18% and 0.05 eV (44%), so both miss our marks. It was noticed afterwards that one measured descent probably counts from a trap at the step's brink. Counted so, r²SCAN+rVV10's median error falls to 0.10 eV (85%), which still misses. Real steps have kinks, at which descent can be easier. On flat faces, mostly of metals, r²SCAN+rVV10's barriers have a median error of 26% against 87 measurements, which misses our mark of 20%.", "Against 26 measured adsorption energies of metal atoms, nearly all on metals, r²SCAN+rVV10's median error is 26% (0.53 eV; always guessing the measured median gives 15%), and it binds too strongly in 21. That misses our mark of 10%.", "A harder search from other starts, begun on another potential, was made for 7 random cases of this sort (1 slower one had not ended, and may do worse). It changed none of 27 barriers by over 0.03 eV, and 1 more had a value in only one of the searches. Rearranged structures are only met by chance, and it met one over 0.1 eV below the usual search's lowest in none of those cases.", "In 4 random cases at steps, one more layer with a finer k-mesh and more vacuum changed barriers by a mean of 0.02 eV (4% of their mean size) and at most 0.05 eV, and adsorption energies by a mean of 0.01 eV (1% or less of their mean size) and at most 0.01 eV. It changed one case's Ehrlich–Schwoebel barriers by more, from +0.09 to -0.06 eV by a hop, and from -0.07 to -0.16 by exchange. Wider terraces weren't tried. "], "meanings": "An adsorption energy is from the clean slab and the free atom, and is negative where the atom binds. The terrace's hop runs along the step, between the first and second rows behind the edge's own. A barrier for descending counts from the lowest site at the brink, or from the terrace's if the brink has none. An Ehrlich–Schwoebel barrier is the descent's saddle less that of the terrace's hop. In an exchange the adatom takes the place of an atom of the edge, and pushes it out to the step's foot. Exchange on the terrace and along the foot isn't covered, though on some (100) faces it is the terrace's easier move.", "doubts": ["Some of these results are doubtful; see the notes after them."], "energies_eV": {"barrier for hopping on the terrace": {"RPBE": 0.754, "r²SCAN+rVV10": 0.564}, "barrier for hopping along the step's foot": {"RPBE": 0.294, "r²SCAN+rVV10": 0.313}, "barrier for descending by a hop": {"RPBE": 1.432, "r²SCAN+rVV10": 1.179}, "Ehrlich–Schwoebel barrier, by a hop": {"RPBE": 0.824, "r²SCAN+rVV10": 0.635}, "barrier for descending by exchange": {"RPBE": 0.545, "r²SCAN+rVV10": 0.499}, "Ehrlich–Schwoebel barrier, by exchange": {"RPBE": -0.063, "r²SCAN+rVV10": -0.045}, "energy at the step's foot, from the terrace": {"RPBE": -0.489, "r²SCAN+rVV10": -0.942}, "adsorption energy at the step's foot": {"RPBE": -6.743, "r²SCAN+rVV10": -7.071}, "adsorption energy in the rearranged structure": {"RPBE": -7.043}}, "rates_per_second": {"about": "At 25, 100, 250 and 400 °C, for crossing one copy of that saddle from the site that its barrier counts from, by transition-state theory with no tunnelling or recrossing. Every method takes RPBE's prefactors, which treat the adatom alone, on a held slab, as a quantum harmonic oscillator. The prefactors haven't been checked against measurements, and an error of 0.1 eV in a barrier changes a rate 49-fold at 25 °C and 5.6-fold at 400 °C.", "hopping on the terrace": {"prefactor": "1.6e12, 1.6e12, 1.6e12, 1.6e12 (from vibrations of 2.2, 2.2 and 4.4 THz at the site, and 2.9 and 4.7 THz across the saddle)", "RPBE": "2.8e-1, 1.0e2, 8.6e4, 3.6e6", "r²SCAN+rVV10": "4.6e2, 3.8e4, 5.8e6, 9.5e7"}, "hopping along the step's foot": {"prefactor": "1.7e12, 1.7e12, 1.7e12, 1.7e12 (from vibrations of 1.9, 2.2 and 4.1 THz at the site, and 2.2 and 4.5 THz across the saddle)", "RPBE": "1.9e7, 1.9e8, 2.5e9, 1.1e10", "r²SCAN+rVV10": "8.9e6, 1.0e8, 1.7e9, 7.9e9"}, "descending by a hop": {"prefactor": "1.7e12, 1.7e12, 1.7e12, 1.7e12 (from vibrations of 2.1, 2.2 and 4.4 THz at the site, and 2.8 and 4.2 THz across the saddle)", "RPBE": "1.1e-12, 7.9e-8, 2.8e-2, 3.3e1", "r²SCAN+rVV10": "2.0e-8, 2.1e-4, 7.6e0, 2.6e3"}, "descending by exchange": {"prefactor": "1.6e12, 1.6e12, 1.6e12, 1.6e12 (assumed to be that for hopping on the terrace, so these rates may be tenfold off or more)", "RPBE": "9.7e2, 6.9e4, 8.9e6, 1.3e8", "r²SCAN+rVV10": "5.8e3, 2.9e5, 2.5e7, 2.9e8"}}, "sites_and_saddles_in_RPBE": {"terrace site": {"nearest_neighbours_A": "2 Co at 2.36, 2 Co at 2.38", "distance_beyond_the_edge's_row_A": -3.74, "height_over_the_edge's_row_A": 1.61, "most_displaced_atom_of_the_slab": "Co, by 0.04 Å", "adatom's_Bader_charge_e": 0.66, "adatom's_Hirshfeld_moment_muB_along_the_top_layer's": -0.88, "change_in_the_work_function_eV": -0.48, "atoms_around_the_adatom_A": "Ta 0.00 0.00 0.00; Co 1.28 -1.01 -1.71; Co -1.28 -1.01 -1.71; Co -1.28 1.51 -1.33; Co 1.28 1.51 -1.32; Co 0.00 0.51 -3.23; Co 0.00 -1.97 -3.63; Co -2.52 0.52 -3.26; Co 0.00 3.00 -2.86; Co 2.52 0.52 -3.25"}, "saddle on the terrace": {"energy_over_the_terrace_site_eV": 0.754, "nearest_neighbours_A": "1 Co at 2.18, 1 Co at 2.19", "distance_beyond_the_edge's_row_A": -3.72, "height_over_the_edge's_row_A": 1.65, "most_displaced_atom_of_the_slab": "Co, by 0.16 Å", "adatom's_Bader_charge_e": 0.64, "adatom's_Hirshfeld_moment_muB_along_the_top_layer's": -0.82, "change_in_the_work_function_eV": -0.45, "adatom's_rough_share_of_the_motion_along_the_path": 0.92, "atoms_around_the_adatom_A": "Ta 0.00 0.00 0.00; Co 0.00 -1.09 -1.89; Co 0.00 1.60 -1.49; Co 2.45 1.44 -1.33; Co -2.45 1.44 -1.32; Co -2.46 -0.99 -1.70; Co 2.46 -0.99 -1.70; Co -1.29 0.50 -3.32; Co 1.29 0.50 -3.32; Co 0.00 3.94 -1.06; Co 0.00 -3.50 -2.18"}, "site at the brink": {"energy_over_the_terrace_site_eV": 0.146, "nearest_neighbours_A": "2 Co at 2.36, 2 Co at 2.39", "distance_beyond_the_edge's_row_A": -1.25, "height_over_the_edge's_row_A": 1.62, "most_displaced_atom_of_the_slab": "Co, by 0.03 Å", "adatom's_Bader_charge_e": 0.64, "adatom's_Hirshfeld_moment_muB_along_the_top_layer's": -0.94, "change_in_the_work_function_eV": -0.52, "atoms_around_the_adatom_A": "Ta 0.00 0.00 0.00; Co -1.28 -0.98 -1.73; Co 1.28 -0.98 -1.73; Co 1.25 1.48 -1.40; Co -1.25 1.49 -1.40; Co 0.00 0.53 -3.24; Co 0.00 -1.94 -3.65; Co 0.00 3.06 -2.80; Co 2.53 0.53 -3.26; Co -2.53 0.53 -3.26"}, "saddle of the descent by a hop": {"energy_over_the_terrace_site_eV": 1.578, "nearest_neighbours_A": "2 Co at 2.17", "distance_beyond_the_edge's_row_A": 0.56, "height_over_the_edge's_row_A": 1.57, "most_displaced_atom_of_the_slab": "Co, by 0.14 Å", "adatom's_Bader_charge_e": 0.57, "adatom's_Hirshfeld_moment_muB_along_the_top_layer's": -1.08, "change_in_the_work_function_eV": -0.55, "adatom's_rough_share_of_the_motion_along_the_path": 0.88, "atoms_around_the_adatom_A": "Ta 0.00 0.00 0.00; Co 1.35 -0.31 -1.67; Co -1.35 -0.30 -1.68; Co 0.00 1.31 -2.94; Co -1.25 -2.72 -1.96; Co 1.25 -2.74 -1.96; Co 0.00 -1.28 -3.52; Co 3.75 -0.33 -1.63; Co -3.76 -0.33 -1.63; Co 2.54 1.26 -3.08; Co -2.55 1.27 -3.08"}, "saddle of the descent by exchange": {"energy_over_the_terrace_site_eV": 0.691, "nearest_neighbours_A": "1 Co at 2.23, 1 Co at 2.24, 1 Co at 2.62", "distance_beyond_the_edge's_row_A": -1.27, "height_over_the_edge's_row_A": 1.1, "most_displaced_atom_of_the_slab": "Co, by 0.76 Å", "adatom's_Bader_charge_e": 0.74, "adatom's_Hirshfeld_moment_muB_along_the_top_layer's": -0.75, "change_in_the_work_function_eV": -0.23, "adatom's_rough_share_of_the_motion_along_the_path": 0.46, "atoms_around_the_adatom_A": "Ta 0.00 0.00 0.00; Co -0.38 2.03 -0.84; Co -0.46 -1.78 -1.27; Co 2.13 -1.01 -1.15; Co 2.12 1.43 -0.83; Co 0.80 0.41 -2.61; Co -1.58 0.49 -2.61; Co -2.83 -0.96 -1.18; Co -2.81 1.48 -0.85; Co 0.91 -2.02 -3.19; Co 0.99 2.88 -2.48; Co -1.68 -1.99 -3.24"}, "site at the step's foot": {"energy_over_the_terrace_site_eV": -0.489, "nearest_neighbours_A": "1 Co at 2.39, 1 Co at 2.40, 2 Co at 2.44, 1 Co at 2.57", "distance_beyond_the_edge's_row_A": 2.56, "height_over_the_edge's_row_A": -0.06, "most_displaced_atom_of_the_slab": "Co, by 0.05 Å", "adatom's_Bader_charge_e": 0.77, "adatom's_Hirshfeld_moment_muB_along_the_top_layer's": -0.83, "change_in_the_work_function_eV": -0.27, "atoms_around_the_adatom_A": "Ta 0.00 0.00 0.00; Co -1.29 -0.99 -1.76; Co 1.30 -0.99 -1.76; Co -1.26 1.53 -1.43; Co 1.28 1.51 -1.43; Co 0.01 -2.55 -0.30; Co 0.01 0.52 -3.33; Co -2.49 -2.52 -0.31; Co 2.51 -2.53 -0.31; Co 0.01 -1.94 -3.71"}, "saddle along the step's foot": {"energy_over_the_terrace_site_eV": -0.195, "nearest_neighbours_A": "1 Co at 2.24, 1 Co at 2.45, 1 Co at 2.47, 1 Co at 2.50", "distance_beyond_the_edge's_row_A": 2.18, "height_over_the_edge's_row_A": 0.14, "most_displaced_atom_of_the_slab": "Co, by 0.26 Å", "adatom's_Bader_charge_e": 0.74, "adatom's_Hirshfeld_moment_muB_along_the_top_layer's": -0.86, "change_in_the_work_function_eV": -0.2, "adatom's_rough_share_of_the_motion_along_the_path": 0.84, "atoms_around_the_adatom_A": "Ta 0.00 0.00 0.00; Co -0.02 -0.60 -2.16; Co -0.02 1.85 -1.60; Co 1.25 -2.09 -0.44; Co -1.29 -2.10 -0.44; Co 2.46 -0.53 -1.82; Co -2.50 -0.53 -1.82; Co 2.45 1.92 -1.55; Co -2.50 1.92 -1.55; Co -0.02 -3.09 -2.30; Co 1.26 0.94 -3.51; Co -1.31 0.94 -3.51"}, "rearranged structure": {"energy_over_the_terrace_site_eV": -0.79, "nearest_neighbours_A": "3 Co at 2.58, 3 Co at 2.60, 2 Co at 2.61", "distance_beyond_the_edge's_row_A": -2.48, "height_over_the_edge's_row_A": 0.23, "most_displaced_atom_of_the_slab": "Co, by 2.58 Å, with its neighbours 1 Co at 2.36, 2 Co at 2.37, 1 Co at 2.38, 1 Co at 2.49 Å", "adatom's_Bader_charge_e": 0.9, "adatom's_Hirshfeld_moment_muB_along_the_top_layer's": -0.82, "change_in_the_work_function_eV": -0.05, "atoms_around_the_adatom_A": "Ta 0.00 0.00 0.00; Co 0.00 2.57 0.18; Co -2.57 0.04 -0.19; Co 2.58 0.03 -0.19; Co 0.00 -2.53 -0.58; Co 1.26 1.54 -1.68; Co 1.25 -0.96 -2.07; Co -1.26 1.55 -1.67; Co -1.26 -0.95 -2.07; Co 2.48 2.42 0.20; Co -2.49 2.43 0.19; Co 2.48 -2.42 -0.54; Co -2.49 -2.41 -0.54; Co 0.00 0.58 -3.64"}}, "clean_surface": {"work_function_eV": {"RPBE": 4.29, "r²SCAN+rVV10": 4.43}, "largest_Hirshfeld_moment_of_an_atom_muB": {"RPBE": 1.94, "r²SCAN+rVV10": 1.98}}, "free_atom": {"moment_muB": {"RPBE": 3.0, "r²SCAN+rVV10": 3.0}}, "notes_on_the_results": {"doubts": ["The search met a structure in which the atom has gone beneath the surface, or displaced or reacted with its atoms, and which is 0.30 eV lower in RPBE. So any barriers are those of a metastable adatom, and the barrier to that structure, which wasn't calculated, may be lower."]}, "run_times": ["r²SCAN+rVV10 relaxation of a bulk metal in the DFT code (1 atoms): 13 s on 8 vCPUs (AMD EPYC).", "r²SCAN+rVV10 relaxation of a clean slab (80 atoms): 1,008 s on 16 vCPUs (AMD EPYC).", "RPBE relaxation of a bulk metal in the DFT code (1 atoms): 6 s on 8 vCPUs (AMD EPYC).", "RPBE relaxation of a clean slab, 2 runs (80 atoms): 89 to 420 s each on 16 vCPUs (AMD EPYC, Intel Xeon).", "search for sites and paths on the learned potential PET-OMat-S v1.0.0 (81 atoms): 188 s on 8 vCPUs (AMD EPYC).", "RPBE single points that steer the search in the DFT code, 8 runs (81 atoms): 15 to 40 s each on one H100.", "search for sites and paths on the learned potential PET-OMat-S v1.0.0, corrected to the DFT points so far, 3 runs (81 atoms): 181 to 260 s each on 8 vCPUs (AMD EPYC, Intel Xeon).", "RPBE points that settle a minimum, and its search for lower states, in the DFT code, 4 runs (81 atoms): 32 to 46 s each on one H100.", "RPBE points that settle a saddle, and its search for lower states, in the DFT code, 4 runs (81 atoms): 38 to 155 s each on one H100.", "RPBE single point of a clean slab, with the search for lower states, in the DFT code (80 atoms): 527 s on 16 vCPUs (Intel Xeon).", "RPBE states of a free atom in the DFT code (1 atoms): 17 s on 8 vCPUs (AMD EPYC).", "RPBE single points for the adatom's vibrations in the DFT code, 6 runs (81 atoms): 29 to 62 s each on one H100.", "r²SCAN+rVV10 single point of a clean slab, with the search for lower states, in the DFT code (80 atoms): 1,203 s on 16 vCPUs (AMD EPYC 9755).", "r²SCAN+rVV10 states of a free atom in the DFT code (1 atoms): 64 s on 8 vCPUs (AMD EPYC).", "r²SCAN+rVV10 points that settle a minimum, and its search for lower states, in the DFT code, 3 runs (81 atoms): 69 to 80 s each on one H100.", "r²SCAN+rVV10 points that settle a saddle, and its search for lower states, in the DFT code, 4 runs (81 atoms): 98 to 180 s each on one H100."]}